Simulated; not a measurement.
{"formula": "Pd3CuAu4", "space_group": "C2/m", "property": "orbital make-up of the electronic states", "method": {"name": "r²SCAN, with Löwdin's projections of the states", "program": "our DFT code", "known_error": "In our tests on 61 crystals, our DFT code and VASP agreed within 0.05 eV on a centre and 1 point on a share nine times in ten, but another choice of orbitals often changes a share by 10 to 60% of itself, and typically moves a centre by 0.1 eV, or by 0.3 for an early metal's d and 0.7 for a metal's p."}, "notes": ["Our DFT code projects the states on free atoms' orbitals, made orthogonal by Löwdin's method, and our own script averages over energy, so counts and shares are approximate.", "A shell's centre is the mean energy of the middle 80% of its filled states, over all its element's atoms, and its marks are the means around their 10% and 90% points. Its count includes its share of the bonds, so a formally empty shell has one too.", "Energies are from the Fermi level, and states are counted down to −12 eV. A shell may have gaps between its marks, so its centre is a mean and needn't be a level. Weight in a distant band can pull a mark far out, and the centre too.", "Densities of states are of both spins, and are converged to about 5%, except beside narrow peaks and in dips. Those at the Fermi level are averaged over about 0.1 eV, so beside a steep edge they take in its tail.", "These states are calculated without spin–orbit coupling, which would split Au 5d."], "caution": "Some of these results are doubtful; see the notes after them.", "values": {"filled_shells": {"Pd 4d": {"electrons_per_atom": 9.5, "centre_eV": -2.12, "lower_mark_eV": -4.9, "upper_mark_eV": -0.6}, "Cu 3d": {"electrons_per_atom": 9.8, "centre_eV": -2.01, "lower_mark_eV": -3.6, "upper_mark_eV": -1.1}, "Au 5d": {"electrons_per_atom": 9.7, "centre_eV": -4.18, "lower_mark_eV": -5.8, "upper_mark_eV": -1.5}}, "states_at_the_fermi_level_per_eV_per_atom": 0.31, "mean_states_per_eV_per_atom_in_ranges_from_the_fermi_level": {"−1.5 to 0 eV": 1.54, "−0.3 to 0 eV": 0.4, "0 to 0.3 eV": 0.3, "0 to 1.5 eV": 0.27}, "shares_at_the_fermi_level_percent": {"Pd 4d": 38, "Au 5d": 18, "Cu 3d": 3, "the rest": 40}, "states_at_the_fermi_level_per_eV_per_atom_of_its_element": {"Pd 4d": 0.31, "Cu 3d": 0.081, "Au 5d": 0.11}}, "structure": {"cell": {"a": 8.761, "b": 4.042, "c": 8.035, "beta": 117.27}, "sites": [["Pd", "2a", 0, 0, 0], ["Pd", "4i", 0.4988, 0, 0.2556], ["Cu", "2c", 0, 0, 0.5], ["Au", "4i", 0.2498, 0, 0.3777], ["Au", "4i", 0.2487, 0, 0.8709]], "relaxed_in": "r²SCAN", "starting_structure": "a calculated one from the Alexandria database"}, "ground_state": {"method": "r²SCAN", "program": "our DFT code", "energy_above_hull_meV_per_atom": 18, "magnetic_order": "none"}, "notes_on_the_results": {"notes": ["Within 1.5 eV of the Fermi level the density of states, per eV and atom and averaged over about 0.1 eV, is highest (2.41) at the lower end of that range. Within 1.5 eV of the Fermi level it is lowest (0.24) at +1.10 eV.", "The rest of the states lies in shells that aren't named, such as most elements' outer s, or in no orbital, as between the atoms. At the Fermi level it is so large that the named shells are a poor description. Most metals' empty p shells aren't projected on, so their neighbours' counts and shares take in part of that weight."]}, "run_times": {"this_property": ["Our DFT code, r²SCAN single point with density of states (8 atoms, 10×10×10 k-mesh, 18×18×18 k-mesh for the density of states): 83 s on 16 vCPUs (AMD EPYC)."]}}